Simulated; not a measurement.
{"formula": "K2Y2SnS6", "space_group": "C2/m", "property": "effective masses", "method": {"name": "r²SCAN+rVV10 without spin–orbit coupling or phonons, as the bare bands' conductivity masses, averaged over each edge's carriers at 300 K", "program": "The DFT code and BoltzTraP2 26.3.1", "known_error": "In our tests against HSE06 with spin–orbit coupling, r²SCAN's mean masses were 8% off for the electrons of 12 semiconductors and 13% off for the holes of nine, which were mostly too light."}, "notes": ["A carrier's mass is the harmonic mean over directions.", "The distance to the next band is the least at one k-point, among the states within 0.1 eV of the edge.", "Spin–orbit coupling on its heavy atoms can change the masses markedly.", "Coordinates of k are in the reciprocal axes of the conventional cell.", "The remaining notes are on the crystal's structure and ground state.", "The gap in r²SCAN+rVV10 is typically 20 to 30% too narrow, by our tests."], "values": {"electron_mass_mₑ": 0.73, "electron_masses_by_direction_mₑ": {"along a": 0.5, "along b": 0.5, "normal to the ab plane": 8.7}, "electron_density_of_states_mass_mₑ": 1.7, "effective_density_of_conduction_states_at_300_K_per_cm3": 5.8e+19, "conduction_bottom_at": "near k = (0.33, 1, −0.21)", "distance_to_the_next_conduction_band_eV": 1.64, "hole_mass_mₑ": 1.3, "hole_masses_by_direction_mₑ": {"along b": 0.59, "along a": 1.6, "normal to the ab plane": 23}, "hole_density_of_states_mass_mₑ": 2.5, "effective_density_of_valence_states_at_300_K_per_cm3": 9.9e+19, "valence_top_at": "Γ", "distance_to_the_next_valence_band_eV": 0.01}, "structure": {"cell": {"a": 6.79, "b": 11.692, "c": 7.788, "beta": 107.26}, "sites": [["K", "4g", 0, 0.1707, 0], ["Y", "4h", 0, 0.3329, 0.5], ["Sn", "2c", 0, 0, 0.5], ["S", "4i", 0.2454, 0, 0.3044], ["S", "8j", 0.2268, 0.1587, 0.6983]], "relaxed_in": "r²SCAN+rVV10", "starting_structure": "a calculated one from the Alexandria database"}, "ground_state": {"method": "r²SCAN+rVV10", "program": "dft", "energy_above_hull_meV_per_atom": 37, "magnetic_order": "none"}, "run_times": {"this_property": ["r²SCAN+rVV10 single point with band energies, 6 runs (11 atoms, 32 k-points): from 6 s (bands at 55 k-points) to 29 s (bands at 255 k-points) on 16 vCPUs (Intel Xeon), summing to 94 s.", "r²SCAN+rVV10 single point with band energies (11 atoms, 32 k-points, bands at 1 k-point): 8 s on 4 vCPUs (Intel Xeon).", "BoltzTraP2, band interpolation and Boltzmann transport (11 atoms, 5 bands, 656 irreducible k-points): 19 s on 4 vCPUs (AMD EPYC).", "Together these used 27 vCPU-minutes."]}}